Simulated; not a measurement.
{"material": "amorphous Mg₁O₀.₈₆N₀.₁ on GaAs", "family": "amorphous insulators on silicon, germanium and other cubic channels", "design": {"channel": "GaAs", "host": "Mg", "guest": null, "share": 0.4, "nitrogen": 0.1}, "what": "one periodic stack of amorphous Mg₁O₀.₈₆N₀.₁ and GaAs(001), with two interfaces", "formula": "Ga48Mg88As40N10O85", "method": "A stack is periodic, with two abrupt interfaces on GaAs(001), and has no native oxide, interlayer, hydrogen or fixed charge. Both of the channel's faces end in Ga. The insulator has just enough extra anions to take the electrons of the faces' cut bonds. The insulator was melted and quenched between the faces by the learned potential PET-MAD, with every mass set to 25 u, under restraints that keep the channel whole, its back bonds free of anions, the anions apart and the film unpolarised. Then r²SCAN relaxed it for up to about eight steps at one k-point, with the channel's inner planes held, and lined up the two sides by the potentials at their atoms. The insulator's edges are medians over 6 cells of the glass alone, which PET-MAD quenched and r²SCAN relaxed. They are from PBE0 with 1/ε∞ of exact exchange, in one snapshot of PET-MAD's zero-point and 300 K vibrations. The channel's edges are HSE06's at r²SCAN's lattice, with the valence edge raised as spin–orbit coupling raises r²SCAN's. The code is our DFT code, but for the channel's lattice and spin–orbit shift and the glass's ε∞, which are VASP's.", "check_against_measurements": {"summary": "This method failed its check, against internal photoemission from one group on 12 channels and photoemission from seven groups on silicon. Between channels, a change in the insulator's conduction edge over the channel's valence edge was 0.68 eV off (root mean square), where 0.5 was allowed and predicting no change gives 0.70. A change of insulator was 0.69 eV off for electrons, against 0.64, and 0.87 for holes, against 0.92. Without silica, both were about twice as far off as predicting no change. Against internal photoemission, the conduction edges of insulators other than silica lay 0.5 eV too low on silicon, on average, and 0.5 eV too high on germanium. Barriers for holes were 0.7 eV too high on average, and Al₂O₃'s and HfO₂'s on silicon 0.9 to 2.3 eV too high. Nine of the alloy channels weren't compared, SiGe among them. The channel's gap, which the barrier for electrons subtracts, is unchecked, as are the density, the permittivity and the bonds.", "properties": {}}, "caveats": ["The potential feels no long-range field, and it sets where the ions near the interface end up, and so the interface's dipole. Melting eight pairs again in r²SCAN moved their mean barriers by up to 0.7 eV, and the standard errors leave that out.", "A stack has a gap if r²SCAN gives it over 0.3 eV at its one k-point. The others are averaged in, and the mean is unsound if they are the majority.", "By our own rule, a cell is partly crystallised if its cations' strongest Bragg peak is over half a perfect crystal's. Glassy ones have 0.15 to 0.4 of it, and some lie between.", "The hybrid's gaps of these glasses can miss those of real films by about 2 eV either way. Silica's is 9.9 eV against a measured 8.9 (Afanas'ev and Stesmans, 2000)."], "this_stack": {"electron_barrier_ev": 1.23, "hole_barrier_ev": 1.723, "r2scan_gap_at_one_k_point_ev": 0.083}, "mean_of_all_stacks": {"electron_barrier_ev": 1.201, "hole_barrier_ev": 1.752, "percent_with_a_gap": 90.0}, "partly_crystallised": false, "strongest_bragg_peak_of_the_cations": 0.198, "mean_atom_of_the_channel_faces": {"bonds_to_insulator_anions": 1.688, "bonds_to_insulator_cations": 0.438, "bonds_along_the_face": 0.25, "share_with_under_four_bonds": 0.062}, "largest_force_left_ev_angstrom": 0.257, "quench_ps": 13.8, "structure_from_learned_potential": {"lattice_angstrom": [[11.336, 0.0, 0.0], [0.0, 11.336, 0.0], [0.0, 0.0, 33.829]], "sites_fractional": [["Ga", 0.0155, 0.0354, 0.4311], ["Ga", 0.2344, 0.2447, 0.4103], ["Ga", 0.9713, 0.4475, 0.418], ["Ga", 0.283, 0.7628, 0.4297], ["Ga", 0.463, 0.9842, 0.4245], ["Ga", 0.8012, 0.3062, 0.417], ["Ga", 0.5413, 0.5355, 0.4162], ["Ga", 0.7511, 0.7556, 0.4131], ["As", 0.1223, 0.3807, 0.3719], ["As", 0.374, 0.1204, 0.375], ["As", 0.1246, 0.873, 0.3849], ["As", 0.3831, 0.6351, 0.3785], ["As", 0.6345, 0.3795, 0.3769], ["As", 0.8777, 0.1285, 0.3818], ["As", 0.6188, 0.8882, 0.3788], ["As", 0.8868, 0.6244, 0.3781], ["Ga", 0.9988, 0.2462, 0.3348], ["Ga", 0.2438, 0.9936, 0.337], ["Ga", 0.0079, 0.7547, 0.3376], ["Ga", 0.2566, 0.5082, 0.3356], ["Ga", 0.5028, 0.2512, 0.3362], ["Ga", 0.752, 0.0052, 0.3373], ["Ga", 0.505, 0.7552, 0.3354], ["Ga", 0.7554, 0.5055, 0.3352], ["As", 0.125, 0.125, 0.2932], ["As", 0.375, 0.375, 0.2932], ["As", 0.125, 0.625, 0.2932], ["As", 0.375, 0.875, 0.2932], ["As", 0.625, 0.125, 0.2932], ["As", 0.875, 0.375, 0.2932], ["As", 0.625, 0.625, 0.2932], ["As", 0.875, 0.875, 0.2932], ["Ga", 0.0, 0.0, 0.2513], ["Ga", 0.25, 0.25, 0.2513], ["Ga", 0.0, 0.5, 0.2513], ["Ga", 0.25, 0.75, 0.2513], ["Ga", 0.5, 0.0, 0.2513], ["Ga", 0.75, 0.25, 0.2513], ["Ga", 0.5, 0.5, 0.2513], ["Ga", 0.75, 0.75, 0.2513], ["As", 0.125, 0.375, 0.2094], ["As", 0.375, 0.125, 0.2094], ["As", 0.125, 0.875, 0.2094], ["As", 0.375, 0.625, 0.2094], ["As", 0.625, 0.375, 0.2094], ["As", 0.875, 0.125, 0.2094], ["As", 0.625, 0.875, 0.2094], ["As", 0.875, 0.625, 0.2094], ["Ga", 0.0, 0.25, 0.1676], ["Ga", 0.25, 0.0, 0.1676], ["Ga", 0.0, 0.75, 0.1676], ["Ga", 0.25, 0.5, 0.1676], ["Ga", 0.5, 0.25, 0.1676], ["Ga", 0.75, 0.0, 0.1676], ["Ga", 0.5, 0.75, 0.1676], ["Ga", 0.75, 0.5, 0.1676], ["As", 0.125, 0.125, 0.1257], ["As", 0.375, 0.375, 0.1257], ["As", 0.125, 0.625, 0.1257], ["As", 0.375, 0.875, 0.1257], ["As", 0.625, 0.125, 0.1257], ["As", 0.875, 0.375, 0.1257], ["As", 0.625, 0.625, 0.1257], ["As", 0.875, 0.875, 0.1257], ["Ga", 0.0085, 0.9936, 0.083], ["Ga", 0.2437, 0.2546, 0.0829], ["Ga", 0.0025, 0.5011, 0.083], ["Ga", 0.257, 0.7419, 0.0811], ["Ga", 0.4965, 0.0008, 0.0866], ["Ga", 0.7495, 0.2551, 0.0844], ["Ga", 0.4944, 0.5059, 0.0814], ["Ga", 0.7512, 0.7484, 0.0836], ["As", 0.1224, 0.3804, 0.0386], ["As", 0.3623, 0.1147, 0.0437], ["As", 0.1463, 0.8774, 0.0402], ["As", 0.376, 0.6226, 0.0324], ["As", 0.6389, 0.3987, 0.0419], ["As", 0.8807, 0.1278, 0.0452], ["As", 0.6183, 0.8738, 0.0465], ["As", 0.8924, 0.6383, 0.0409], ["Ga", 0.9739, 0.2697, 0.9994], ["Ga", 0.3242, 0.9371, 0.9951], ["Ga", 0.0316, 0.7537, 0.9941], ["Ga", 0.2212, 0.5129, 0.9879], ["Ga", 0.5238, 0.232, 0.0274], ["Ga", 0.7276, 0.0235, 0.0114], ["Ga", 0.4905, 0.7862, 0.9938], ["Ga", 0.8313, 0.5123, 0.9879], ["O", 0.7244, 0.3176, 0.7401], ["O", 0.5342, 0.087, 0.4578], ["O", 0.171, 0.2067, 0.6551], ["O", 0.3062, 0.3247, 0.4507], ["Mg", 0.5898, 0.6301, 0.8074], ["O", 0.0116, 0.5383, 0.8067], ["O", 0.6154, 0.1688, 0.5953], ["O", 0.0538, 0.1811, 0.9626], ["Mg", 0.4457, 0.8558, 0.5076], ["O", 0.5801, 0.8559, 0.6886], ["O", 0.7269, 0.7261, 0.5374], ["N", 0.024, 0.9723, 0.4834], ["O", 0.0168, 0.9427, 0.722], ["Mg", 0.6956, 0.298, 0.961], ["Mg", 0.1356, 0.4969, 0.7709], ["O", 0.5811, 0.3842, 0.9256], ["Mg", 0.3337, 0.4874, 0.469], ["O", 0.1977, 0.7032, 0.5829], ["O", 0.7258, 0.964, 0.9619], ["N", 0.3552, 0.8931, 0.456], ["O", 0.428, 0.718, 0.8193], ["O", 0.7967, 0.3482, 0.5895], ["O", 0.1215, 0.6645, 0.6641], ["Mg", 0.3199, 0.1839, 0.6883], ["Mg", 0.8093, 0.7689, 0.6068], ["O", 0.9024, 0.6682, 0.7294], ["O", 0.3237, 0.9343, 0.7935], ["Mg", 0.4796, 0.3355, 0.8172], ["O", 0.6244, 0.1547, 0.9934], ["Mg", 0.2241, 0.4798, 0.8897], ["N", 0.1716, 0.8851, 0.8772], ["Mg", 0.7273, 0.6538, 0.4848], ["Mg", 0.8298, 0.0073, 0.9161], ["O", 0.0371, 0.4453, 0.4683], ["Mg", 0.6666, 0.1456, 0.4877], ["Mg", 0.0337, 0.3843, 0.8321], ["Mg", 0.3901, 0.4684, 0.736], ["Mg", 0.6379, 0.4151, 0.4943], ["Mg", 0.3211, 0.6025, 0.5545], ["Mg", 0.3431, 0.8512, 0.5792], ["O", 0.2548, 0.0072, 0.9538], ["O", 0.4769, 0.1588, 0.9134], ["Mg", 0.5877, 0.7964, 0.8954], ["Mg", 0.8594, 0.9947, 0.6114], ["O", 0.9088, 0.6249, 0.5967], ["Mg", 0.2349, 0.6237, 0.7076], ["O", 0.8636, 0.7751, 0.8075], ["Mg", 0.849, 0.2266, 0.7699], ["O", 0.3614, 0.5174, 0.6052], ["Mg", 0.4279, 0.3697, 0.5419], ["Mg", 0.2922, 0.7725, 0.7708], ["O", 0.3248, 0.7891, 0.7144], ["Mg", 0.6095, 0.1215, 0.799], ["Mg", 0.0837, 0.0095, 0.9633], ["Mg", 0.2079, 0.0234, 0.4793], ["O", 0.1187, 0.7798, 0.7877], ["Mg", 0.0774, 0.677, 0.8341], ["O", 0.8906, 0.8711, 0.6529], ["O", 0.3594, 0.2532, 0.5824], ["O", 0.9172, 0.8836, 0.567], ["N", 0.7489, 0.1264, 0.6755], ["O", 0.4401, 0.724, 0.5447], ["Mg", 0.8854, 0.2696, 0.9069], ["N", 0.2619, 0.4519, 0.5255], ["O", 0.5739, 0.4622, 0.5501], ["Mg", 0.1263, 0.566, 0.4978], ["Mg", 0.6756, 0.5256, 0.9064], ["Mg", 0.3351, 0.9162, 0.6712], ["N", 0.9699, 0.8617, 0.9573], ["O", 0.6484, 0.6538, 0.867], ["Mg", 0.8558, 0.2779, 0.698], ["O", 0.6159, 0.6455, 0.7397], ["O", 0.9674, 0.6705, 0.8809], ["O", 0.7738, 0.8901, 0.7385], ["O", 0.2091, 0.9687, 0.567], ["Mg", 0.1047, 0.0523, 0.8745], ["O", 0.3967, 0.5712, 0.6859], ["O", 0.643, 0.6502, 0.4357], ["O", 0.4098, 0.1804, 0.8133], ["O", 0.537, 0.1043, 0.7436], ["O", 0.7345, 0.1728, 0.9193], ["Mg", 0.0762, 0.356, 0.6633], ["Mg", 0.3128, 0.7728, 0.8698], ["O", 0.8208, 0.7912, 0.4629], ["N", 0.8665, 0.3619, 0.9702], ["O", 0.242, 0.6405, 0.4626], ["Mg", 0.4612, 0.8903, 0.8237], ["Mg", 0.1702, 0.2965, 0.4977], ["O", 0.0029, 0.2593, 0.5257], ["O", 0.3618, 0.3945, 0.8623], ["O", 0.1388, 0.1437, 0.4394], ["Mg", 0.9155, 0.1201, 0.8337], ["N", 0.9905, 0.2036, 0.73], ["Mg", 0.4241, 0.2112, 0.4755], ["Mg", 0.9918, 0.8008, 0.4709], ["Mg", 0.6013, 0.0729, 0.941], ["O", 0.4575, 0.9711, 0.5505], ["O", 0.5867, 0.7525, 0.9528], ["Mg", 0.7675, 0.9147, 0.7956], ["O", 0.2249, 0.1706, 0.8868], ["Mg", 0.3699, 0.0879, 0.767], ["Mg", 0.935, 0.5209, 0.907], ["Mg", 0.5074, 0.5007, 0.6422], ["O", 0.3452, 0.311, 0.725], ["Mg", 0.4148, 0.3332, 0.9165], ["N", 0.8983, 0.4215, 0.6665], ["Mg", 0.765, 0.387, 0.832], ["Mg", 0.6562, 0.4744, 0.7529], ["Mg", 0.6121, 0.0163, 0.6549], ["O", 0.0221, 0.6956, 0.5153], ["O", 0.6789, 0.9177, 0.6095], ["O", 0.2787, 0.5871, 0.7643], ["O", 0.4353, 0.0794, 0.6597], ["O", 0.8056, 0.4192, 0.8872], ["Mg", 0.9001, 0.3682, 0.4958], ["O", 0.7964, 0.5078, 0.5046], ["Mg", 0.6505, 0.3088, 0.5626], ["O", 0.7569, 0.8619, 0.8939], ["Mg", 0.0544, 0.8367, 0.6712], ["O", 0.2249, 0.1076, 0.7339], ["Mg", 0.3523, 0.5598, 0.8181], ["Mg", 0.3372, 0.0959, 0.5545], ["O", 0.5999, 0.9383, 0.7988], ["O", 0.3974, 0.8052, 0.631], ["Mg", 0.1732, 0.2847, 0.742], ["Mg", 0.1686, 0.917, 0.8175], ["Mg", 0.6133, 0.2474, 0.8869], ["Mg", 0.6054, 0.9456, 0.7388], ["Mg", 0.0555, 0.7905, 0.9092], ["Mg", 0.1352, 0.0666, 0.6113], ["Mg", 0.9817, 0.5542, 0.6954], ["O", 0.124, 0.4609, 0.7147], ["O", 0.9738, 0.1186, 0.5936], ["N", 0.6494, 0.6296, 0.6248], ["O", 0.7361, 0.5252, 0.8005], ["Mg", 0.8783, 0.6237, 0.5409], ["O", 0.4449, 0.8904, 0.8832], ["Mg", 0.5922, 0.6308, 0.5645], ["Mg", 0.2477, 0.389, 0.5881], ["Mg", 0.6084, 0.223, 0.7078], ["Mg", 0.9663, 0.297, 0.5837], ["Mg", 0.7743, 0.7911, 0.9491], ["Mg", 0.1017, 0.0852, 0.6908], ["O", 0.0681, 0.0556, 0.817], ["Mg", 0.7424, 0.739, 0.7123], ["O", 0.2326, 0.62, 0.8591], ["O", 0.7488, 0.0408, 0.5251], ["O", 0.9476, 0.106, 0.8901], ["Mg", 0.0671, 0.0694, 0.7607], ["Mg", 0.5717, 0.7899, 0.6328], ["O", 0.5041, 0.4782, 0.4649], ["Mg", 0.0721, 0.5924, 0.61], ["O", 0.064, 0.395, 0.8922], ["Mg", 0.8713, 0.611, 0.784], ["Mg", 0.9674, 0.8119, 0.7577], ["Mg", 0.8126, 0.7305, 0.8608], ["O", 0.0898, 0.4152, 0.6067], ["Mg", 0.854, 0.9891, 0.6996], ["Mg", 0.271, 0.2507, 0.837], ["O", 0.9012, 0.287, 0.8221], ["Mg", 0.4823, 0.7129, 0.7071], ["O", 0.2675, 0.4114, 0.9445], ["O", 0.6323, 0.2739, 0.8322], ["Mg", 0.3435, 0.0361, 0.9021], ["O", 0.5518, 0.263, 0.5136], ["Mg", 0.0826, 0.8233, 0.557], ["Mg", 0.1501, 0.2735, 0.926], ["Mg", 0.7212, 0.2528, 0.633], ["O", 0.2847, 0.1551, 0.5051], ["O", 0.7999, 0.6052, 0.9446], ["O", 0.5656, 0.3315, 0.6568], ["O", 0.1678, 0.9589, 0.6556], ["O", 0.4922, 0.4775, 0.7859], ["Mg", 0.6184, 0.0204, 0.566], ["Mg", 0.954, 0.0849, 0.533], ["O", 0.1163, 0.627, 0.9687], ["Mg", 0.8059, 0.8776, 0.5211], ["O", 0.79, 0.0844, 0.7982], ["Mg", 0.8005, 0.5044, 0.6226], ["Mg", 0.4735, 0.2148, 0.6237], ["O", 0.7603, 0.2842, 0.4705], ["O", 0.1738, 0.3457, 0.7996], ["Mg", 0.3027, 0.6601, 0.6338]]}, "structure_after_r2scan": {"lattice_angstrom": [[11.336, 0.0, 0.0], [0.0, 11.336, 0.0], [0.0, 0.0, 33.829]], "sites_fractional": [["Ga", 0.0174, 0.0265, 0.4297], ["Ga", 0.232, 0.244, 0.4083], ["Ga", 0.9652, 0.4391, 0.4197], ["Ga", 0.2829, 0.7604, 0.4319], ["Ga", 0.4581, 0.9848, 0.4226], ["Ga", 0.795, 0.2965, 0.419], ["Ga", 0.5368, 0.5303, 0.4158], ["Ga", 0.7468, 0.7526, 0.4137], ["As", 0.1173, 0.3812, 0.3717], ["As", 0.3707, 0.1195, 0.3725], ["As", 0.1288, 0.8671, 0.382], ["As", 0.3794, 0.6327, 0.3781], ["As", 0.632, 0.3736, 0.3766], ["As", 0.877, 0.1221, 0.3811], ["As", 0.6171, 0.8871, 0.3792], ["As", 0.8864, 0.6219, 0.3796], ["Ga", 0.9966, 0.2444, 0.3352], ["Ga", 0.2416, 0.9928, 0.3359], ["Ga", 0.0043, 0.7512, 0.3374], ["Ga", 0.2536, 0.5063, 0.3357], ["Ga", 0.501, 0.2494, 0.3358], ["Ga", 0.7497, 0.0025, 0.3372], ["Ga", 0.5037, 0.7546, 0.336], ["Ga", 0.7545, 0.5041, 0.3364], ["As", 0.125, 0.125, 0.2932], ["As", 0.375, 0.375, 0.2932], ["As", 0.125, 0.625, 0.2932], ["As", 0.375, 0.875, 0.2932], ["As", 0.625, 0.125, 0.2932], ["As", 0.875, 0.375, 0.2932], ["As", 0.625, 0.625, 0.2932], ["As", 0.875, 0.875, 0.2932], ["Ga", 0.0, 0.0, 0.2513], ["Ga", 0.25, 0.25, 0.2513], ["Ga", 0.0, 0.5, 0.2513], ["Ga", 0.25, 0.75, 0.2513], ["Ga", 0.5, 0.0, 0.2513], ["Ga", 0.75, 0.25, 0.2513], ["Ga", 0.5, 0.5, 0.2513], ["Ga", 0.75, 0.75, 0.2513], ["As", 0.125, 0.375, 0.2094], ["As", 0.375, 0.125, 0.2094], ["As", 0.125, 0.875, 0.2094], ["As", 0.375, 0.625, 0.2094], ["As", 0.625, 0.375, 0.2094], ["As", 0.875, 0.125, 0.2094], ["As", 0.625, 0.875, 0.2094], ["As", 0.875, 0.625, 0.2094], ["Ga", 0.0, 0.25, 0.1676], ["Ga", 0.25, 0.0, 0.1676], ["Ga", 0.0, 0.75, 0.1676], ["Ga", 0.25, 0.5, 0.1676], ["Ga", 0.5, 0.25, 0.1676], ["Ga", 0.75, 0.0, 0.1676], ["Ga", 0.5, 0.75, 0.1676], ["Ga", 0.75, 0.5, 0.1676], ["As", 0.125, 0.125, 0.1257], ["As", 0.375, 0.375, 0.1257], ["As", 0.125, 0.625, 0.1257], ["As", 0.375, 0.875, 0.1257], ["As", 0.625, 0.125, 0.1257], ["As", 0.875, 0.375, 0.1257], ["As", 0.625, 0.625, 0.1257], ["As", 0.875, 0.875, 0.1257], ["Ga", 0.0072, 0.9948, 0.0835], ["Ga", 0.2439, 0.2544, 0.0828], ["Ga", 0.0022, 0.5007, 0.083], ["Ga", 0.2562, 0.7414, 0.0813], ["Ga", 0.4942, 0.0025, 0.0862], ["Ga", 0.749, 0.255, 0.0845], ["Ga", 0.4928, 0.5077, 0.0813], ["Ga", 0.7501, 0.7489, 0.0841], ["As", 0.1192, 0.3775, 0.0382], ["As", 0.358, 0.114, 0.0422], ["As", 0.141, 0.8761, 0.0407], ["As", 0.37, 0.6199, 0.0323], ["As", 0.6384, 0.3994, 0.0418], ["As", 0.8773, 0.1253, 0.0452], ["As", 0.6121, 0.8689, 0.0471], ["As", 0.8872, 0.6353, 0.0412], ["Ga", 0.9697, 0.2672, 0.9999], ["Ga", 0.3161, 0.934, 0.9945], ["Ga", 0.0206, 0.7516, 0.9957], ["Ga", 0.2112, 0.5103, 0.9871], ["Ga", 0.5202, 0.2329, 0.0271], ["Ga", 0.7238, 0.0172, 0.0129], ["Ga", 0.4816, 0.7821, 0.9952], ["Ga", 0.8147, 0.5043, 0.9908], ["O", 0.6913, 0.3024, 0.7374], ["O", 0.518, 0.1051, 0.4508], ["O", 0.1545, 0.1963, 0.6582], ["O", 0.2948, 0.3264, 0.4496], ["Mg", 0.5755, 0.6109, 0.8139], ["O", 0.9995, 0.5227, 0.81], ["O", 0.6027, 0.1599, 0.5943], ["O", 0.0381, 0.1731, 0.9612], ["Mg", 0.4591, 0.8641, 0.5106], ["O", 0.5346, 0.8572, 0.6881], ["O", 0.7164, 0.7079, 0.538], ["N", 0.0369, 0.9615, 0.4803], ["O", 0.0044, 0.9257, 0.7241], ["Mg", 0.6953, 0.2898, 0.9632], ["Mg", 0.1208, 0.488, 0.7735], ["O", 0.5761, 0.3741, 0.9279], ["Mg", 0.3266, 0.4868, 0.4691], ["O", 0.1811, 0.6987, 0.5837], ["O", 0.7166, 0.9529, 0.9639], ["N", 0.3593, 0.8907, 0.4564], ["O", 0.4134, 0.6996, 0.8195], ["O", 0.7862, 0.3389, 0.5909], ["O", 0.1054, 0.6474, 0.6661], ["Mg", 0.3028, 0.1699, 0.6872], ["Mg", 0.7849, 0.7529, 0.6132], ["O", 0.8926, 0.6488, 0.7325], ["O", 0.3071, 0.917, 0.7926], ["Mg", 0.4711, 0.321, 0.8209], ["O", 0.6233, 0.1506, 0.9954], ["Mg", 0.2125, 0.4617, 0.8909], ["N", 0.147, 0.8523, 0.8747], ["Mg", 0.7191, 0.6415, 0.4843], ["Mg", 0.8266, 0.9876, 0.9193], ["O", 0.0324, 0.4311, 0.47], ["Mg", 0.6421, 0.1311, 0.4876], ["Mg", 0.0201, 0.3655, 0.8333], ["Mg", 0.3927, 0.4651, 0.7364], ["Mg", 0.6287, 0.4051, 0.4942], ["Mg", 0.311, 0.6017, 0.5542], ["Mg", 0.3159, 0.8459, 0.5791], ["O", 0.2405, 0.9957, 0.9521], ["O", 0.4723, 0.1498, 0.9148], ["Mg", 0.5746, 0.786, 0.897], ["Mg", 0.8514, 0.9916, 0.6126], ["O", 0.8929, 0.6172, 0.5984], ["Mg", 0.224, 0.6073, 0.7084], ["O", 0.8479, 0.761, 0.8081], ["Mg", 0.8086, 0.2054, 0.7694], ["O", 0.3513, 0.5113, 0.6038], ["Mg", 0.4177, 0.3687, 0.5437], ["Mg", 0.2814, 0.7508, 0.7722], ["O", 0.306, 0.7694, 0.7151], ["Mg", 0.5854, 0.1032, 0.8012], ["Mg", 0.0713, 0.0013, 0.9661], ["Mg", 0.2145, 0.0168, 0.4739], ["O", 0.1085, 0.7535, 0.7887], ["Mg", 0.067, 0.6627, 0.8387], ["O", 0.8891, 0.8577, 0.6506], ["O", 0.341, 0.2489, 0.5825], ["O", 0.9057, 0.9024, 0.5598], ["N", 0.7554, 0.1037, 0.6684], ["O", 0.4315, 0.7224, 0.5445], ["Mg", 0.8862, 0.2507, 0.9125], ["N", 0.2533, 0.4501, 0.5253], ["O", 0.5665, 0.4562, 0.5509], ["Mg", 0.1159, 0.5599, 0.4981], ["Mg", 0.6683, 0.5136, 0.9087], ["Mg", 0.3344, 0.8989, 0.6736], ["N", 0.9583, 0.8562, 0.9575], ["O", 0.636, 0.6404, 0.8691], ["Mg", 0.8226, 0.2687, 0.6968], ["O", 0.5963, 0.6211, 0.7359], ["O", 0.953, 0.6507, 0.8838], ["O", 0.7474, 0.8709, 0.7358], ["O", 0.1724, 0.9734, 0.5665], ["Mg", 0.0907, 0.0272, 0.8756], ["O", 0.3816, 0.5589, 0.6847], ["O", 0.641, 0.6421, 0.4338], ["O", 0.3987, 0.1672, 0.8125], ["O", 0.516, 0.0891, 0.7433], ["O", 0.7313, 0.1626, 0.9224], ["Mg", 0.0618, 0.3428, 0.6639], ["Mg", 0.2976, 0.7539, 0.8717], ["O", 0.8101, 0.7844, 0.4644], ["N", 0.8661, 0.3609, 0.9694], ["O", 0.2307, 0.6375, 0.4621], ["Mg", 0.4427, 0.8714, 0.8243], ["Mg", 0.1614, 0.2972, 0.4974], ["O", 0.004, 0.2461, 0.5272], ["O", 0.3526, 0.3764, 0.8636], ["O", 0.1428, 0.1304, 0.4328], ["Mg", 0.8964, 0.1062, 0.8346], ["N", 0.9393, 0.1658, 0.7256], ["Mg", 0.4109, 0.2165, 0.4749], ["Mg", 0.9788, 0.796, 0.4747], ["Mg", 0.5973, 0.0667, 0.9441], ["O", 0.4229, 0.9679, 0.5556], ["O", 0.5738, 0.7438, 0.9535], ["Mg", 0.7477, 0.8962, 0.7946], ["O", 0.2137, 0.1476, 0.8861], ["Mg", 0.3518, 0.0688, 0.7684], ["Mg", 0.9221, 0.5002, 0.911], ["Mg", 0.4958, 0.4927, 0.6419], ["O", 0.3663, 0.2997, 0.7214], ["Mg", 0.4114, 0.3253, 0.9194], ["N", 0.8872, 0.4106, 0.668], ["Mg", 0.7577, 0.3718, 0.8332], ["Mg", 0.6409, 0.4602, 0.7554], ["Mg", 0.5939, 0.0075, 0.6583], ["O", 0.0068, 0.684, 0.5175], ["O", 0.6612, 0.9067, 0.612], ["O", 0.2701, 0.5658, 0.7642], ["O", 0.4243, 0.0788, 0.6597], ["O", 0.7962, 0.3995, 0.8879], ["Mg", 0.894, 0.3497, 0.4967], ["O", 0.789, 0.4926, 0.5031], ["Mg", 0.6405, 0.3018, 0.5624], ["O", 0.7423, 0.8498, 0.8953], ["Mg", 0.0506, 0.8242, 0.6727], ["O", 0.2032, 0.115, 0.7366], ["Mg", 0.3387, 0.54, 0.8194], ["Mg", 0.3106, 0.0957, 0.554], ["O", 0.5791, 0.9195, 0.7981], ["O", 0.3769, 0.7937, 0.6297], ["Mg", 0.2015, 0.2898, 0.745], ["Mg", 0.1524, 0.8972, 0.8166], ["Mg", 0.6156, 0.2402, 0.8896], ["Mg", 0.5811, 0.9305, 0.7391], ["Mg", 0.0465, 0.7631, 0.9145], ["Mg", 0.1277, 0.0629, 0.6163], ["Mg", 0.9746, 0.5414, 0.6972], ["O", 0.1152, 0.4373, 0.7169], ["O", 0.9715, 0.1132, 0.5977], ["N", 0.6366, 0.6249, 0.6268], ["O", 0.7227, 0.5106, 0.8017], ["Mg", 0.8633, 0.6069, 0.5422], ["O", 0.4267, 0.8759, 0.883], ["Mg", 0.5798, 0.6243, 0.565], ["Mg", 0.2323, 0.3869, 0.5867], ["Mg", 0.5408, 0.2356, 0.7115], ["Mg", 0.9556, 0.2837, 0.584], ["Mg", 0.7568, 0.7785, 0.9516], ["Mg", 0.0839, 0.0725, 0.6929], ["O", 0.0493, 0.0352, 0.8173], ["Mg", 0.733, 0.7089, 0.7169], ["O", 0.2222, 0.5995, 0.8598], ["O", 0.6581, 0.986, 0.5179], ["O", 0.9367, 0.0902, 0.8901], ["Mg", 0.0441, 0.063, 0.7625], ["Mg", 0.5489, 0.7825, 0.633], ["O", 0.4979, 0.4742, 0.4644], ["Mg", 0.0556, 0.5834, 0.6114], ["O", 0.0552, 0.3732, 0.8924], ["Mg", 0.8609, 0.595, 0.7882], ["Mg", 0.9616, 0.7925, 0.7605], ["Mg", 0.8029, 0.7202, 0.8636], ["O", 0.0756, 0.407, 0.608], ["Mg", 0.8422, 0.9633, 0.6987], ["Mg", 0.2615, 0.2349, 0.8389], ["O", 0.889, 0.2712, 0.8164], ["Mg", 0.4664, 0.6997, 0.7066], ["O", 0.259, 0.4008, 0.9448], ["O", 0.6239, 0.2577, 0.8334], ["Mg", 0.3419, 0.0301, 0.904], ["O", 0.5386, 0.2583, 0.5141], ["Mg", 0.0587, 0.8105, 0.5589], ["Mg", 0.1459, 0.2549, 0.9263], ["Mg", 0.7039, 0.2413, 0.6323], ["O", 0.2721, 0.1522, 0.5031], ["O", 0.7844, 0.5942, 0.9465], ["O", 0.5542, 0.3237, 0.6547], ["O", 0.1641, 0.9503, 0.6591], ["O", 0.4815, 0.4618, 0.7886], ["Mg", 0.5864, 0.006, 0.5694], ["Mg", 0.0058, 0.056, 0.5393], ["O", 0.1106, 0.6288, 0.9669], ["Mg", 0.7756, 0.8664, 0.5221], ["O", 0.768, 0.065, 0.7995], ["Mg", 0.7838, 0.4952, 0.6243], ["Mg", 0.4592, 0.2088, 0.6221], ["O", 0.7516, 0.2651, 0.4717], ["O", 0.1662, 0.3331, 0.8003], ["Mg", 0.2887, 0.648, 0.6342]]}, "definitions": "The barrier for holes is the channel's valence edge less the insulator's, and that for electrons is the insulator's conduction edge less the channel's. By our own rule, the glass's valence edge passes over one filled level for every 20 anions, which in oxides usually puts it 0.2 to 0.7 eV under the highest, and with nitrogen can put it further. Its conduction edge passes over up to as many empty levels that are spread over fewer than ten atoms.", "run_times": ["r²SCAN and HSE06 on the channel's crystal in our DFT code (8 atoms): 46 s on 16 vCPUs (Intel Xeon).", "melt, quench and vibrations of the glass with PET-MAD, 6 runs (133 atoms): 2,557 to 3,021 s each on 4 vCPUs (AMD EPYC).", "r²SCAN relaxation of the glass in our DFT code, 6 runs (133 atoms): 213 to 528 s each on 16 vCPUs (AMD EPYC).", "levels of the glass in our DFT code, once with HSE06 and twice with dielectric-dependent PBE0, 6 runs (133 atoms): 305 to 602 s each on 16 vCPUs (AMD EPYC).", "melt and quench of the insulator on the channel with PET-MAD, 10 runs (271 atoms): 662 to 1,746 s each on 16 vCPUs (AMD EPYC, Intel Xeon).", "r²SCAN relaxation of the stack in our DFT code, 10 runs (271 atoms): 202 to 1,113 s each on 16 vCPUs (AMD EPYC, Intel Xeon)."]}